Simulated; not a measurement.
{"formula": "SrLa2Ir", "space_group": "R3m", "property": "a calculation that gave no result", "of": {"calculation": "small strains"}, "method": {"name": "small strains, for the crystal as relaxed in r²SCAN", "program": "The DFT code for the ground state"}, "notes": ["The remaining notes are on the crystal's structure and ground state.", "r²SCAN can give a metal moments that are too large, or that the real one lacks, and can choose the wrong order."], "caution": "The crystal's structure or ground state is in some doubt; see the notes after the results.", "structure": {"cell": {"a": 4.256, "c": 30.519}, "sites": [["Sr", "3a", 0, 0, 0], ["La", "3a", 0, 0, 0.2177], ["La", "3a", 0, 0, 0.4532], ["Ir", "3a", 0, 0, 0.8359]], "relaxed_in": "r²SCAN", "starting_structure": "a calculated one from the Alexandria database"}, "ground_state": {"method": "r²SCAN", "program": "dft", "energy_above_hull_meV_per_atom": 0, "magnetic_order": "antiferromagnetic", "kind_of_order_is_decided_in_this_method": false}, "notes_on_the_results": {"notes": ["A strained cell's electrons did not reach self-consistency.", "The remaining notes are on the crystal's structure and ground state.", "The magnetic order is undecided, since the lowest states are too close to rank with confidence."]}, "run_times": {"this_calculation": ["r²SCAN relaxation in a fixed cell for the elastic constants (8 atoms, 14×14×14 k-mesh, spin-polarised, 6 steps): 53 min on 16 vCPUs (AMD EPYC).", "r²SCAN relaxation in a fixed cell for the elastic constants (8 atoms, 14×14×14 k-mesh, spin-polarised, 4 steps): 12 min on 16 vCPUs (AMD EPYC).", "r²SCAN relaxation in a fixed cell for the elastic constants, with its SCF unconverged, 4 runs (8 atoms, 14×14×14 k-mesh, spin-polarised): 21 to 45 min each on 16 vCPUs (AMD EPYC), summing to 2.1 h.", "Together these used 51 vCPU-hours."]}}